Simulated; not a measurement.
{"formula": "DyCuSb2", "space_group": "P4/nmm", "property": "surface energy and work function", "of": {"face": "(1 0 1)", "termination": "Sb, with CuSb at 0.62 Å beneath it as cut"}, "method": {"name": "r²SCAN on a slab", "program": "our DFT code", "known_error": "In our r²SCAN tests, work functions were 0.2 eV too low on average and up to 0.7 (37 faces of 16 crystals), and five elements' mean surface energies within 21% of measurement; compounds' are untested."}, "notes": ["The surface stress is rough: in our test on one face of a metal, it went from 0.8 to 1.9 N/m with the mesh and the thickness.", "The slab is bare and stoichiometric. A learned potential (PET-OMat) chose its cut and starting positions, from which r²SCAN relaxed it. A reconstruction may have been missed, and no other thickness was tried.", "The values leave out spin–orbit coupling.", "The remaining notes are on the crystal's structure and ground state.", "Dy is calculated as trivalent, with its 4f electrons held in the core, so their moment and levels are left out. Its PAW file is pslibrary's, regenerated with an added f projector that was set by agreement with VASP.", "The ground state's values with spin–orbit coupling are our DFT code's without it, plus the changes that VASP finds in r²SCAN, since our DFT code can't add it with our PAW files that hold 4f electrons in the core."], "structure": {"origin_choice": 2, "cell": {"a": 4.251, "c": 10.029}, "sites": [["Dy", "2c", 0.25, 0.25, 0.2518], ["Cu", "2a", 0.75, 0.25, 0], ["Sb", "2b", 0.75, 0.25, 0.5], ["Sb", "2c", 0.25, 0.25, 0.8415]], "relaxed_in": "r²SCAN", "starting_structure": "a calculated one from the Materials Project", "slab": {"atoms": 24, "thickness_A": 11.7, "surface_cell": {"a": 4.25, "b": 10.89, "gamma": 90.0}}}, "values": {"surface_energy_J_per_m2": 0.79, "work_function_eV": 4.56, "tensile_surface_stress_averaged_over_directions_N_per_m": 1.6, "outer_atoms_move_out_from_slab_middle_A": {"Sb": -0.03}}, "ground_state": {"method": "r²SCAN", "program": "our DFT code", "energy_above_hull_meV_per_atom": 0, "magnetic_order_without_4f_moments": "none"}, "notes_on_the_results": {"notes": ["The cut breaks 13.0 Dy–Sb (3.15 to 3.27 Å), 4.3 Cu–Cu (3.01 Å), 4.3 Cu–Sb (2.65 Å), 4.3 Dy–Cu (3.30 Å) and 4.3 Sb–Sb (3.01 Å) bonds per nm², for the two new faces together."]}, "run_times": {"this_property": ["The learned potential PET-OMat, first guess at the structure, which DFT may not use (8 atoms): 8 s on 4 vCPUs (AMD EPYC).", "The learned potential PET-OMat, screening and relaxations of candidate slabs, 4 runs (at most 112 atoms): from 30 s (1 face) to 2.5 min (12 faces) on 16 vCPUs (AMD EPYC), summing to 4.7 min.", "Our DFT code, r²SCAN relaxation in a fixed cell, 4 runs (cell with vacuum): from 20 s (16 atoms, 81 k-points, 4 steps) to 61 s (32 atoms, 45 k-points, 6 steps) on 16 vCPUs (AMD EPYC), summing to 3.2 min.", "Our DFT code, r²SCAN single point, 5 runs: from 16 s (16 atoms, 169 k-points, cell with vacuum) to 50 s (32 atoms, 91 k-points, cell with vacuum) on 16 vCPUs (AMD EPYC), summing to 2.7 min.", "Our DFT code, r²SCAN single point, 3 runs (8 atoms): from 27 s (1,183 k-points) to 75 s (1,105 k-points) on 4 vCPUs (AMD EPYC), summing to 2.7 min.", "Together these used 3.0 vCPU-hours.", "These runs were for 4 cuts of its faces together."]}}